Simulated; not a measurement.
{"formula": "Ba3AlP3", "space_group": "P2_1/c", "property": "Bader charges", "method": {"name": "r²SCAN+rVV10, with Bader's analysis of the density", "program": "our DFT code", "known_error": "In our tests on over 100 crystals, our DFT code's and VASP's mean charges of an element differed by 0.01 e in the median, and by about 0.3 e at most, in perchlorates, where our DFT code's match a calculation with all the electrons."}, "notes": ["Sites are numbered by element in the order of the structure's list, and are given only where an element's atoms differ by 0.05 e or more.", "A Bader charge is not an oxidation state: in a salt it's usually smaller, and in an alloy it also counts how the atoms share the space.", "Our own script averages the atoms' charges, and gives any maximum of the density on a bond between two like atoms of a non-metal or metalloid to those atoms.", "The remaining notes are on the crystal's structure and ground state.", "The gap in r²SCAN+rVV10 is typically 20 to 30% too narrow, by our tests."], "values": {"mean_charges_e": {"Ba": 1.33, "Al": 2.05, "P": -2.02}, "charges_of_unlike_sites_e": {"P1": -2.07, "P2": -1.99, "P3": -1.99}, "mean_basin_volumes_Å3": {"Ba": 28.9, "Al": 6.8, "P": 39.6}}, "structure": {"cell": {"a": 8.82, "b": 7.769, "c": 12.578, "beta": 99.68}, "sites": [["Ba", "4e", 0.0936, 0.1737, 0.1259], ["Ba", "4e", 0.2932, 0.7321, 0.7786], ["Ba", "4e", 0.3972, 0.2334, 0.9208], ["Al", "4e", 0.1747, 0.5795, 0.038], ["P", "4e", 0.0602, 0.0712, 0.376], ["P", "4e", 0.2493, 0.6286, 0.5094], ["P", "4e", 0.3829, 0.0654, 0.6511]], "relaxed_in": "r²SCAN+rVV10", "starting_structure": "a calculated one from the Alexandria database"}, "ground_state": {"method": "r²SCAN+rVV10", "program": "our DFT code", "energy_above_hull_meV_per_atom": 0, "magnetic_order": "none"}, "run_times": {"this_property": ["Our DFT code, r²SCAN+rVV10 single point with Bader charges (28 atoms, 48 k-points): 27 s on 16 vCPUs (AMD EPYC)."]}}